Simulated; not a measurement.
{"formula": "Rb2ReF7", "space_group": "C2/c", "property": "a calculation that gave no result", "of": {"calculation": "magnetocrystalline anisotropy", "settings": {"functional": "r2SCAN", "self-consistent": false}}, "method": {"name": "magnetocrystalline anisotropy, for the crystal as relaxed in r²SCAN", "program": "dft"}, "notes": ["The remaining notes are on the crystal's structure and ground state.", "With spin–orbit coupling a gap in r²SCAN is usually too narrow, so it needn't be nearer the real one than the gap without.", "The magnetic orders were compared without spin–orbit coupling, which is strong on Re, and can change which is lowest.", "r²SCAN can choose the wrong magnetic order, or give one to a crystal that really has none."], "caution": "The crystal's structure or ground state is in some doubt; see the notes after the results.", "structure": {"cell": {"a": 14.236, "b": 6.374, "c": 10.276, "beta": 134.67}, "sites": [["Rb", "8f", 0.1595, 0.1845, 0.2383], ["Re", "4e", 0, 0.7087, 0.25], ["F", "4e", 0, 0.4036, 0.25], ["F", "8f", 0.0828, 0.0414, 0.9073], ["F", "8f", 0.0937, 0.2976, 0.6753], ["F", "8f", 0.1597, 0.3833, 0.9921]], "relaxed_in": "r²SCAN", "starting_structure": "a calculated one from the Alexandria database"}, "ground_state": {"method": "r²SCAN", "program": "dft", "energy_above_hull_meV_per_atom": 17, "magnetic_order": "antiferromagnetic", "kind_of_order_is_decided_in_this_method": false}, "notes_on_the_results": {"notes": ["The anisotropy is not settled, since second variation couldn't be solved, and self-consistent runs alone aren't made for an order of so low a symmetry. The finest k-mesh has 36 points, with a smearing of 0.05 eV.", "The remaining notes are on the crystal's structure and ground state.", "The crystal lies 17 meV per atom above another structure of this formula, one built by analogy with a form of Rb₂TaF₇, in space group Pmmn.", "The magnetic order is undecided, since the lowest states are too close to rank with confidence.", "Without a U, the gap in r²SCAN of a compound with moments on an open d shell can be several times too narrow."]}, "run_times": {"this_calculation": ["r²SCAN single point with force-theorem magnetic anisotropy, stopped by an error (20 atoms, 36 k-points, spin-polarised): 90 s on 16 vCPUs (Intel Xeon).", "r²SCAN single point (20 atoms, 36 k-points, spin-polarised): 2.2 min on 4 vCPUs (Intel Xeon).", "pymatgen, Ewald sums of magnetic dipoles: 1 s on 4 vCPUs (AMD EPYC).", "Together these used 33 vCPU-minutes."]}}